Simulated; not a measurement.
{"formula": "BaCaNiF7", "space_group": "P2_1/c", "property": "magnetic ground state among collinear orders", "method": {"name": "r²SCAN+U (U = 2.4 eV on Ni)", "program": "dft", "known_error": "On oxides and halides with a U in our tests, it told rightly whether a magnet has a net moment or is an antiferromagnet in 158 of 184, missed measured ordered moments by 0.3 μB on average, and gave an order to 10 of 11 that really have none. Its competing phases and elements may have used any of our builds. Put on one zero, their energies agreed within 0.13 meV per atom in nine of ten, but about one magnetic run in fifty ended in another state."}, "notes": ["The moments are spins alone, and a site's is that within a sphere whose radius is about 0.4 of its atom's shortest bond.", "A label such as F1 counts that element's sites, in the structure's order.", "In our tests on five chlorides and bromides, the gap in r²SCAN with a U was up to 1.5 eV too narrow. We have tested no fluoride, whose gap may be several eV too narrow."], "caution": "Some of these results are doubtful; see the notes after them.", "values": {"magnetic_order": "antiferromagnetic", "kind_of_order_is_decided_in_this_method": false, "net_moment_μB_per_formula_unit": 0.0, "site_moments_μB": {"Ni": [0.91, -0.91], "F1": [0.06, -0.06], "F4": [0.05, -0.05], "F5": [0.04, -0.04], "F6": [0.06, -0.06]}, "list_of_orders": [{"order": "spins opposed in all of the Ni–Ni pairs at 5.01 Å, all at 5.56 Å and all at 5.58 Å", "energy_meV_per_magnetic_atom": -0.3}, {"order": "the ground state's order (spins opposed in all of the Ni–Ni pairs at 5.01 Å, none at 5.56 Å and none at 5.58 Å)", "energy_meV_per_magnetic_atom": -0.2}, {"order": "spins opposed in half of the Ni–Ni pairs at 5.01 Å, all at 5.56 Å and all at 5.58 Å", "energy_meV_per_magnetic_atom": -0.2}, {"order": "spins opposed in all of the Ni–Ni pairs at 5.01 Å, none at 5.56 Å and all at 5.58 Å", "energy_meV_per_magnetic_atom": -0.1}, {"order": "parallel spins", "energy_meV_per_magnetic_atom": 0}]}, "structure": {"cell": {"a": 5.556, "b": 10.859, "c": 9.206, "beta": 93.34}, "sites": [["Ba", "4e", 0.2237, 0.1565, 0.475], ["Ca", "4e", 0.2312, 0.575, 0.3677], ["Ni", "4e", 0.3064, 0.6584, 0.7017], ["F", "4e", 0.0256, 0.7429, 0.7839], ["F", "4e", 0.1247, 0.5227, 0.1433], ["F", "4e", 0.132, 0.5304, 0.613], ["F", "4e", 0.2347, 0.7448, 0.5407], ["F", "4e", 0.3878, 0.5639, 0.855], ["F", "4e", 0.4188, 0.1044, 0.9118], ["F", "4e", 0.5027, 0.7138, 0.2788]], "relaxed_in": "r²SCAN+U (U = 2.4 eV on Ni)", "starting_structure": "a calculated one from the Alexandria database"}, "ground_state": {"method": "r²SCAN+U", "program": "dft", "energy_above_hull_meV_per_atom": 40}, "notes_on_the_results": {"notes": ["By their coarse meshes of k-points, the list's energies can be several meV off.", "The lowest orders that were compared lie within 1 meV per magnetic atom of each other, so in this method the crystal would order only below about 10 K, if at all, unless other pairs of spins couple more strongly.", "The magnetic order is undecided, since the lowest states are too close to rank with confidence. One of them has a net moment of 0.5 μB per formula unit, and the values are for another. Spins are opposed in all of the Ni–Ni pairs at 5.01 Å and in none at 5.56 Å. The spins form alternating (101) layers, 2.3 Å apart.", "This is the lowest state found from 14 collinear starts. The list's distances and energies, per Ni, are from rougher runs with fewer k-points, on the structure relaxed from parallel spins. With the full k-points, and relaxed only where that promised a gain, this state lies 0.2 meV per Ni below parallel spins. Relaxing this order promised next to no gain, so its structure is the one to which the parallel start relaxed. The order that is lowest in the list has no final run to set against this one, so the pattern of the opposed spins is in doubt. In the rougher runs, an opposed order at +0.2 meV per Ni has a gap in r²SCAN+U that is 0.11 eV wider than parallel spins'. The list leaves out further states, from −0.1 up.", "The electrons with a U may settle in several states, and this is the lowest that a search found in this cell. A run that starts from free atoms' orbitals, with high parallel spins, ends instead in another insulating state with moments of 2.2 μB. That lies 5 meV per atom above the lowest state that a search of the orbitals finds, with both on a starting guess that a learned potential had relaxed and DFT hadn't."]}}